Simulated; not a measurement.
{"formula": "C26H24Cl6N2O2Pt", "space_group": "P-1", "property": "relaxed structure and formation energy", "method": {"name": "r²SCAN+rVV10", "program": "dft", "known_error": "On molecular and organic crystals with hydrogen in our tests, none with a Hubbard U, it put 14 formation energies 0.1 eV per atom below their measured enthalpies, and made volumes 5% too small, on average. Its competing phases and elements may have used any of our builds. Put on one zero, their energies agreed within 0.13 meV per atom in nine of ten, but about one magnetic run in fifty ended in another state."}, "notes": ["The values with spin–orbit coupling rest on a further run, with no atom moved. All the others leave it out.", "The hull is built from a list of measured and predicted phases of these elements, in the same method. Most of those were relaxed by a learned potential and then loosely by DFT, which in a few left the potential's cell as it was.", "In our tests the cohesive energies of 22 transition metals missed by 0.4 eV per atom on average, and a compound carries its elements' errors in proportion.", "The formation energy leaves out zero-point energy, which matters with so much hydrogen, and in our tests those of compounds rich in N–H bonds lay 0.06 to 0.19 eV per atom below their measured enthalpies.", "The cohesive energy is relative to free atoms, and not to free molecules.", "An organic compound can lie far above the hull and still keep, since its bonds change only over high barriers.", "The groups are judged by their atoms' distances, and leave out bonds to metals.", "A label such as H1 counts that element's sites, in the structure's order.", "The formation energy is relative to N₂ molecules, H₂ molecules, fcc Pt, graphite, O₂ molecules and Cl₂ molecules.", "Our list of phases has no other structure of this formula, so none was compared.", "In a crystal of molecules, the gap in r²SCAN+rVV10 was typically 35 to 45% narrower than by G₀W₀ in our tests."], "structure": {"cell": {"a": 7.064, "b": 9.326, "c": 10.74, "alpha": 77.29, "beta": 73.89, "gamma": 79.16}, "sites": [["N", "2i", 0.3544, 0.5149, 0.2707], ["H", "2i", 0.1087, 0.2699, 0.6836], ["H", "2i", 0.1282, 0.4781, 0.7838], ["H", "2i", 0.1414, 0.1697, 0.4829], ["H", "2i", 0.1848, 0.7326, 0.7631], ["H", "2i", 0.2487, 0.1937, 0.2371], ["H", "2i", 0.2859, 0.9655, 0.6273], ["H", "2i", 0.3919, 0.4228, 0.1062], ["H", "2i", 0.3349, 0.2608, 0.9409], ["H", "2i", 0.4153, 0.6055, 0.2071], ["H", "2i", 0.4132, 0.9853, 0.3824], ["H", "2i", 0.4273, 0.7781, 0.2778], ["H", "2i", 0.4606, 0.7967, 0.0281], ["Pt", "1a", 0, 0, 0], ["C", "2i", 0.1634, 0.3703, 0.6228], ["C", "2i", 0.1745, 0.4854, 0.6777], ["C", "2i", 0.2048, 0.2667, 0.4218], ["C", "2i", 0.2218, 0.3802, 0.4831], ["C", "2i", 0.2379, 0.7412, 0.6571], ["C", "2i", 0.2415, 0.6193, 0.599], ["C", "2i", 0.2635, 0.2792, 0.2864], ["C", "2i", 0.2968, 0.5095, 0.4031], ["C", "2i", 0.2954, 0.8722, 0.5801], ["C", "2i", 0.3069, 0.6325, 0.4595], ["C", "2i", 0.3406, 0.4061, 0.2125], ["C", "2i", 0.3646, 0.8835, 0.4433], ["C", "2i", 0.3723, 0.7653, 0.3836], ["O", "2i", 0.4607, 0.2924, 0.9364], ["Cl", "2i", 0.0093, 0.7443, 0.0186], ["Cl", "2i", 0.1076, 0.9578, 0.1931], ["Cl", "2i", 0.3314, 0.9826, 0.8797]], "relaxed_in": "r²SCAN+rVV10", "before_relaxation": {"source": "a measured one from the Crystallography Open Database", "space_group": "P-1", "cell": {"a": 7.222, "b": 9.429, "c": 10.814, "alpha": 77.27, "beta": 74.2, "gamma": 80.08}, "sites": [["N", "2i", 0.3466, 0.5148, 0.2713], ["H", "2i", 0.1156, 0.2773, 0.6734], ["H", "2i", 0.14, 0.4645, 0.7698], ["H", "2i", 0.1542, 0.1786, 0.469], ["H", "2i", 0.2013, 0.7195, 0.7504], ["H", "2i", 0.2455, 0.2059, 0.2427], ["H", "2i", 0.2952, 0.9401, 0.626], ["H", "2i", 0.3759, 0.4199, 0.1201], ["H", "2i", 0.3811, 0.2405, 0.9443], ["H", "2i", 0.3924, 0.5951, 0.2227], ["H", "2i", 0.4021, 0.9645, 0.399], ["H", "2i", 0.4125, 0.7711, 0.2964], ["H", "2i", 0.4489, 0.7794, 0.0335], ["Pt", "1a", 0, 0, 0], ["C", "2i", 0.1631, 0.3642, 0.6202], ["C", "2i", 0.176, 0.4755, 0.6772], ["C", "2i", 0.204, 0.2659, 0.4183], ["C", "2i", 0.2195, 0.3756, 0.4818], ["C", "2i", 0.2422, 0.7293, 0.6579], ["C", "2i", 0.2431, 0.609, 0.6], ["C", "2i", 0.2586, 0.2808, 0.2848], ["C", "2i", 0.2923, 0.5049, 0.4033], ["C", "2i", 0.2989, 0.8602, 0.5847], ["C", "2i", 0.3031, 0.6258, 0.4619], ["C", "2i", 0.3336, 0.4085, 0.2125], ["C", "2i", 0.3617, 0.8744, 0.4499], ["C", "2i", 0.3663, 0.7599, 0.3886], ["O", "2i", 0.474, 0.2875, 0.9358], ["Cl", "2i", 0.0186, 0.7477, 0.0161], ["Cl", "2i", 0.107, 0.9618, 0.1897], ["Cl", "2i", 0.3195, 0.9942, 0.8782]]}}, "values": {"formation_energy_eV_per_atom": -0.24, "energy_above_hull_meV_per_atom": 146, "cohesive_energy_eV_per_atom": 4.93, "band_gap_eV": 2.12, "gap_is_direct": false, "least_direct_gap_eV": 2.16, "density_g_per_cm3": 2.03, "volume_Å3_per_atom": 10.77, "magnetic_order": "none", "formation_energy_with_spin_orbit_eV_per_atom": -0.241, "band_gap_with_spin_orbit_eV": 2.16, "least_direct_gap_with_spin_orbit_eV": 2.19, "covalent_groups_of_non_metals_per_formula_unit": {"C13H10N": 2, "H2O": 2}, "dimensions_of_bonding": 0, "is_polar": false, "nearest_neighbours_Å": {"H–O": 0.97, "N–H": 1.04, "H–C": 1.08, "N–C": 1.34, "C–C": 1.36, "H–Cl": 2.32, "Pt–Cl": 2.33}, "neighbours": {"N": "1 H at 1.04 Å and 2 C at 1.34 and 1.36 Å (C–N–C 123°)", "H1, H2, H3, H4, H5, H6, H7, H10 and H11": "1 C at 1.08 to 1.09 Å", "H8 and H12": "1 O at 0.97 Å, facing 1 Cl at 2.32 to 2.36 Å (O–H···Cl 161°)", "H9": "1 N at 1.04 Å, facing 1 O at 1.72 Å (N–H···O 159°)", "Pt": "6 Cl (4 at 2.33 and 2 at 2.34 Å) [PtCl₆ octahedron]", "C1, C2, C3, C5, C7, C9, C12 and C13": "1 H at 1.08 to 1.09 Å and 2 C at 1.36 to 1.43 Å (C–C–C 118 to 122°)", "C4, C6 and C10": "3 C at 1.40 to 1.43 Å", "C8": "1 N at 1.36 Å and 2 C at 1.42 and 1.43 Å", "C11": "1 H at 1.08 Å, 1 N at 1.34 Å and 1 C at 1.38 Å (N–C–C 121°)", "O": "2 H at 0.97 Å (105° apart)", "Cl1 and Cl2": "1 Pt at 2.33 to 2.34 Å", "Cl3": "1 H at 2.32 Å (bonded to another atom) and 1 Pt at 2.33 Å"}, "lowest_mixture_of_other_formulas": [{"formula": "C", "share_of_atoms": 0.385}, {"formula": "CH4", "space_group": "I-43m", "share_of_atoms": 0.205, "formation_energy_eV_per_atom": -0.258, "structure_is_from": "the Materials Project"}, {"formula": "(H3O)Cl", "space_group": "R3m", "share_of_atoms": 0.164, "formation_energy_eV_per_atom": -0.969, "structure_is_from": "the Materials Project"}, {"formula": "(NH4)2PtCl6", "space_group": "P2_1/c", "share_of_atoms": 0.139, "formation_energy_eV_per_atom": -0.754, "structure_is_by_analogy": true}, {"formula": "NH4Cl", "space_group": "P-43m", "share_of_atoms": 0.098, "formation_energy_eV_per_atom": -0.706, "structure_is_from": "the Materials Project"}, {"formula": "Pt", "share_of_atoms": 0.008}], "energy_above_that_mixture_meV_per_atom": 146}, "measured": ["Measured at 200 K: a = 7.222 Å, b = 9.429 Å, c = 10.814 Å, α = 77.27°, β = 74.20° and γ = 80.08° (Zeitschrift für Kristallographie - New Crystal Structures 227, 33, 2012; COD 8103291). The relaxed volume is 4.3% smaller. In the measured cell, the relaxed fractional coordinates put every atom but H within 0.13 Å of its measured place, and every H within 0.37 Å. A measured place of H is often rough, above all where it was found with X-rays, which hardly see H and put it too near the atom that it is bonded to."], "notes_on_the_results": {"notes": ["DFT reaches this structure both by itself and after a learned potential has taken the relaxation's first steps. No distortion of lower symmetry was looked for, except any that an order of spins or orbitals brings, so the crystal may be unstable against one.", "The strongest bonds, judged by their lengths, form separate C₁₃H₁₀N, PtCl₆ and H₂O groups, and the shortest contact between those is H–O at 1.72 Å. Between atoms other than H it is N–O at 2.72 Å.", "No moments survive from a start with parallel spins.", "The band gap is indirect, from a point near k = (0.5, −0.17, 0.17) to Γ. The least direct gap lies at a point near k = (0.32, 0, −0.19). Here k is in the reciprocal axes of the conventional cell."]}, "run_times": {"relaxation_and_ground_state": ["The learned potential PET-MAD, first guess at the structure, which DFT may not use (61 atoms): 44 s on 4 vCPUs (AMD EPYC).", "r²SCAN+rVV10 single point, 3 runs (61 atoms): from 6 s (12 k-points) to 35 s (18 k-points, spin-polarised) on 16 vCPUs, summing to 70 s.", "r²SCAN+rVV10 relaxation, 5 runs (61 atoms): from 13 s (12 k-points, 5 steps) to 50 s (60 k-points, 2 steps) on 16 vCPUs, summing to 2.5 min.", "r²SCAN+rVV10 single point with band energies, 2 runs (61 atoms, 18 k-points): 18 s (bands at 37 k-points) and 28 s (bands at 81 k-points) on 16 vCPUs (AMD EPYC).", "r²SCAN+rVV10+SOC single point with band energies (61 atoms, 12 k-points, bands at 15 k-points): 18 s on 16 vCPUs (AMD EPYC).", "Together these used 79 vCPU-minutes."]}}